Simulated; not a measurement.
{"formula": "HgAl2Te3S", "space_group": "P1", "property": "electric field gradients and quadrupole couplings", "method": {"name": "r²SCAN+rVV10", "program": "dft", "known_error": "These runs use's own PAW data, which differ from the ground state's."}, "notes": ["The gradients are for atoms at rest. Vzz is the tensor's principal value of largest size. A coupling is the size of eQVzz/h, for the isotope's tabulated quadrupole moment Q (Stone, IAEA, INDC(NDS)-0833, 2021). A site's number counts its element's sites in the structure's order.", "Spin–orbit coupling is left out, which can move the gradients at and beside Hg and Te. In our tests it moved some heavy elements' by next to nothing, and Bi's in Bi₂Se₃ by over half.", "We haven't compared a gradient at Hg with measurement, so the known error doesn't cover it.", "The remaining notes are on the crystal's structure and ground state.", "The gap in r²SCAN+rVV10 is typically 20 to 30% too narrow, by our tests.", "With spin–orbit coupling a gap in r²SCAN+rVV10 is usually too narrow, so it needn't be nearer the real one than the gap without."], "values": {"sites": {"Hg": {"Vzz_1e21_V_per_m2": 16.1, "asymmetry": 0.45, "Vzz_axis": "towards a neighbouring S", "isotope": "201Hg", "quadrupole_coupling_size_MHz": 150, "highest_NQR_line_MHz": 77.6}, "Al1": {"Vzz_1e21_V_per_m2": -1.01, "asymmetry": 0.62, "isotope": "27Al", "quadrupole_coupling_size_MHz": 3.6, "highest_NQR_line_MHz": 1.01}, "Al2": {"Vzz_1e21_V_per_m2": -1.12, "asymmetry": 0.54, "isotope": "27Al", "quadrupole_coupling_size_MHz": 3.96, "highest_NQR_line_MHz": 1.13}, "Te1": {"Vzz_1e21_V_per_m2": -25.2, "asymmetry": 0.16}, "Te2": {"Vzz_1e21_V_per_m2": -22.6, "asymmetry": 0.18}, "Te3": {"Vzz_1e21_V_per_m2": -23.3, "asymmetry": 0.22}, "S": {"Vzz_1e21_V_per_m2": -7.43, "asymmetry": 0.35, "isotope": "33S", "quadrupole_coupling_size_MHz": 12.5, "highest_NQR_line_MHz": 6.36}}}, "structure": {"cell": {"a": 6.039, "b": 6.073, "c": 7.051, "alpha": 115.14, "beta": 113.33, "gamma": 91.8}, "sites": [["Hg", "1a", 0, 0, 0], ["Al", "1a", 0.2733, 0.729, 0.4911], ["Al", "1a", 0.4974, 0.4956, 0.029], ["Te", "1a", 0.1283, 0.5827, 0.733], ["Te", "1a", 0.6193, 0.1491, 0.7327], ["Te", "1a", 0.8824, 0.8821, 0.2996], ["S", "1a", 0.3891, 0.4085, 0.2664]], "relaxed_in": "r²SCAN+rVV10", "starting_structure": "a calculated one from the Open Quantum Materials Database"}, "ground_state": {"method": "r²SCAN+rVV10", "program": "dft", "energy_above_hull_meV_per_atom": 52, "magnetic_order": "none"}, "run_times": {"this_property": ["r²SCAN+rVV10 single point with electric field gradients (7 atoms, 180 k-points): 42 s on 4 vCPUs (Intel Xeon)."]}}